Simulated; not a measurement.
{"formula": "RbFeBr3", "space_group": "C2/c", "property": "electric field gradients and quadrupole couplings", "method": {"name": "r²SCAN+U+rVV10 (U = 2.5 eV on Fe)", "program": "dft", "known_error": "In our tests on 74 crystals, none a known magnet or with a U, 83 quadrupole couplings lay typically 10% from the measured ones, but small ones can be far off, and in four salts with nearly degenerate d orbitals Fe's Mössbauer splittings were mostly 1.6 to 3 times too large."}, "notes": ["The gradients are for atoms at rest. Vzz is the tensor's principal value of largest size. A coupling is the size of eQVzz/h, for the isotope's tabulated quadrupole moment Q (Stone, IAEA, INDC(NDS)-0833, 2021). A site's number counts its element's sites in the structure's order.", "The gradients are those of the magnetic state, whose order, uneven filling of the orbitals or slight distortion can give a site a gradient or an asymmetry that the structure's symmetry forbids. Where it makes a site's atoms differ, the largest is given. An NQR line leaves out the hyperfine field of that order, which would split it.", "The remaining notes are on the crystal's structure and ground state.", "In our tests on five chlorides and bromides, the gap in r²SCAN with a U was up to 1.5 eV too narrow.", "r²SCAN+U+rVV10 can choose the wrong magnetic order, or give one to a crystal that really has none.", "With a U, an order of the d orbitals can distort a crystal far more than it really does."], "caution": "The crystal's structure or ground state is in some doubt; see the notes after the results.", "values": {"sites": {"Rb": {"Vzz_1e21_V_per_m2": 1.37, "asymmetry": 0.58, "isotope": "87Rb", "quadrupole_coupling_size_MHz": 4.41, "highest_NQR_line_MHz": 2.33}, "Fe": {"Vzz_1e21_V_per_m2": 18.3, "asymmetry": 0.23}, "Br1": {"Vzz_1e21_V_per_m2": -12.0, "asymmetry": 0.55, "Vzz_axis": "at 89° to its shortest bond (to Fe)", "isotope": "79Br", "quadrupole_coupling_size_MHz": 89.3, "highest_NQR_line_MHz": 46.8}, "Br2": {"Vzz_1e21_V_per_m2": -12.7, "asymmetry": 0.61, "Vzz_axis": "at 88° to its shortest bond (to Fe)", "isotope": "79Br", "quadrupole_coupling_size_MHz": 95.0, "highest_NQR_line_MHz": 50.3}}}, "structure": {"cell": {"a": 7.338, "b": 12.854, "c": 6.316, "beta": 94.09}, "sites": [["Rb", "4e", 0, 0.3283, 0.25], ["Fe", "4a", 0, 0, 0], ["Br", "4e", 0, 0.8337, 0.25], ["Br", "8f", 0.2495, 0.0807, 0.2829]], "relaxed_in": "r²SCAN+U+rVV10 (U = 2.5 eV on Fe)", "starting_structure": "a calculated one, made by putting other elements into a structure from the Materials Project or the Crystallography Open Database and relaxing it with the learned potential PET-OMat"}, "ground_state": {"method": "r²SCAN+U+rVV10", "program": "dft", "energy_above_hull_meV_per_atom": 0, "magnetic_order": "antiferromagnetic"}, "notes_on_the_results": {"notes": ["By Löwdin's projections, Br1's p orbital along the axis of Vzz holds 1.95 electrons, and the two across it 1.85 each on average; Br2's p orbital along the axis of Vzz holds 1.94 electrons, and the two across it 1.84 each on average. These counts move charge from anions to cations, so they compare only between sites with like neighbours, and to about 0.03 electron. In our tests an imbalance of under 0.2 electron followed the gradient poorly.", "The remaining notes are on the crystal's structure and ground state.", "The crystal's relaxation began in space group P6_3/mmc with 10 atoms in the primitive cell, and didn't keep that symmetry.", "The electrons with a U may settle in several states, and this is the lowest that a search found in this cell."]}, "run_times": {"this_property": ["r²SCAN+U+rVV10 single point with electric field gradients (20 atoms, 64 k-points, spin-polarised): 26 s on 16 vCPUs (Intel Xeon).", "r²SCAN+U+rVV10 single point (20 atoms, 64 k-points, spin-polarised): 33 s on 16 vCPUs (Intel Xeon).", "Together these used 16 vCPU-minutes."]}}